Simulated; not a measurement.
{"material": "amorphous Si₈₁Zr₁₉ oxynitride with 64% N", "family": "silicate glasses and oxynitrides", "design": {"base": "Si", "second": "Zr", "second_percent": 19, "third": null, "third_percent": 0, "fourth": null, "fourth_percent": 0, "nitrogen": 64}, "nominal_atomic_percent": {"N": 38.55, "O": 21.69, "Si": 32.2, "Zr": 7.55}, "method": "The learned potential PET-MAD-S 1.6 cooled 6 melts of about 101 atoms (starting temperature 3700 to 4100 K) at 81 to 91 K/ps, with its pressure corrected to DFT's, to 45% of their starting temperature, and then to 300 K in a few ps. r²SCAN+rVV10 then relaxed each glass's atoms and volume at 0 K. Springs kept the hot anions from pairing. So fast a quench leaves more disorder than a real glass has, and the composition may really crystallise or unmix. VASP then calculated the cells in r²SCAN+rVV10 at one k-point, without spin. A cell counts as relaxed if no force is over 0.15 eV/Å. A learned potential proposes how the ions follow a strain or a field, and directions in which it slides are pinned. That can leave one cell's modulus a fifth too high. The moduli are Voigt's averages, an upper bound. Neighbours are counted within 1.32 times the cation's usual distance to its three nearest anions, and their means are over the cations. The mean bond length averages each kind of bond's median. The formation energy is from the elements' crystals and molecules, whose runs had their own cutoff and k-meshes, with no correction. The electrons' responses are plain r²SCAN's. The spectrum is of independent electrons on a finer mesh, with the empty bands raised by HSE06's shift. Tauc's line is fitted where α is 30,000 to 200,000 per cm, and no gap is given where it ends well below the cells' lowest transitions. The index is at 633 nm, from ε∞ in a finite field, with that spectrum's dispersion.", "check_against_measurements": {"summary": "Against measurements on dense films and bulk glasses of oxides and oxynitrides, this method's mean error, and its root-mean-square error in a change, were: density 1% low and 5% (45 cases); Young's modulus 18% low and 21% (29 cases); index 1% high and 3% (34 cases); dielectric constant κ 3% low and 37% (76 cases); Tauc gap 13% low and 23% (31 cases, and 1 with no value). Over amorphous materials of all sorts, they were 1% high and 2% for 50 bond lengths, and 1% high and 13% for 53 coordination numbers. No formation energy or thermal conductivity was compared.", "properties": {"density": {"bar": "met", "least_change_taken_as_resolved": "12%"}, "Young's modulus": {"bar": "missed, with an error in a change of 21% (23% among films), against a bar of 11% and 64% for predicting no change", "least_change_taken_as_resolved": "26%"}, "refractive index": {"bar": "missed, with an error in a change of 4.1% among films, against a bar of 3.5% and 19% for predicting no change", "least_change_taken_as_resolved": "7%"}, "dielectric constant κ": {"bar": "missed, with an error in a change of 37% (45% among films), against a bar of 15% and 90% for predicting no change", "least_change_taken_as_resolved": "45%"}, "Tauc gap": {"bar": "missed, with an error in a change of 23%, against a bar of 9% and 39% for predicting no change", "least_change_taken_as_resolved": "26%"}, "mean bond length": {"bar": "missed, with an error in a change of 2.7% among films, against a bar of 2% and 22% for predicting no change", "least_change_taken_as_resolved": "4%"}, "mean coordination number": {"bar": "missed, with an error in a change of 13% (15% among films), against a bar of 10% and 69% for predicting no change", "least_change_taken_as_resolved": "17%"}}}, "density_g_per_cm3": {"mean": 3.38, "standard_error": 0.038, "cells": 6}, "youngs_modulus_gpa": {"mean": 167.821, "standard_error": 5.341, "cells": 6}, "refractive_index": {"mean": 2.002, "standard_error": 0.006, "cells": 4}, "static_dielectric_constant": {"mean": 9.641, "standard_error": 0.509, "cells": 4}, "tauc_gap_ev": {"mean": 3.663, "standard_error": 0.095, "cells": 4}, "mean_coordination": {"mean": 4.299, "standard_error": 0.026, "cells": 6}, "mean_bond_length_angstrom": {"mean": 1.823, "standard_error": 0.006, "cells": 6}, "formation_energy_ev_per_atom": {"mean": -1.799, "standard_error": 0.01, "cells": 6}, "reuss_lower_bound_on_youngs_modulus_gpa": 154.698, "neighbours": {"N": {"Si": {"number": 2.397, "median_distance_angstrom": 1.727}, "Zr": {"number": 0.731, "median_distance_angstrom": 2.2}}, "O": {"Si": {"number": 1.656, "median_distance_angstrom": 1.643}, "Zr": {"number": 0.664, "median_distance_angstrom": 2.149}}, "Si": {"N": {"number": 2.877, "median_distance_angstrom": 1.727}, "O": {"number": 1.113, "median_distance_angstrom": 1.643}}, "Zr": {"N": {"number": 3.717, "median_distance_angstrom": 2.2}, "O": {"number": 1.891, "median_distance_angstrom": 2.149}}}, "spectrum": {"note": "Near and below the gap it includes the defect states that so fast a quench leaves.", "photon_energy_ev": [2.7, 3.2, 3.7, 4.2, 4.7, 5.2, 5.7, 6.2, 6.7], "epsilon_2": [0.0, 0.0, 0.026, 0.215, 0.661, 1.138, 1.753, 2.134, 2.363]}, "notes_on_the_results": {"remarks": ["HSE06's highest filled and lowest empty levels at Γ, which may be a defect's, lie 3.53, 3.71, 3.55, 3.51 eV apart in the cells. It puts the six levels on each side of the gap 0.96 eV further apart, on average, than r²SCAN does.", "Tauc's line is fitted to the cells' mean r²SCAN spectrum of independent electrons, raised by that much, where α is 30,000 to 200,000 cm⁻¹. α first reaches 10,000 cm⁻¹ at 3.95 eV and 100,000 cm⁻¹ at 5.00 eV.", "The cells' own indices are 2.004, 2.010, 2.009, 1.983, and those cells' mean density is 3.353 g/cm³."]}, "run_times": ["melt and quench on the learned potential PET-MAD-S 1.6 (with VASP's single points, to correct its pressure), 6 runs (98 to 103 atoms): 3,324 to 7,397 s each on 4 vCPUs (AMD EPYC, Intel Xeon).", "r²SCAN+rVV10 relaxation in VASP, 6 runs (98 to 103 atoms): 235 to 443 s each on 16 vCPUs (AMD EPYC, Intel Xeon).", "r²SCAN response to a field in VASP, 4 runs (98 to 103 atoms): 933 to 1,593 s each on 16 vCPUs (AMD EPYC).", "r²SCAN+rVV10 force constants in VASP, 4 runs (98 to 103 atoms): 366 to 586 s each on 16 vCPUs (AMD EPYC, Intel Xeon).", "r²SCAN+rVV10 elastic constants in VASP, 6 runs (98 to 103 atoms): 565 to 1,514 s each on 16 vCPUs (AMD EPYC, Intel Xeon).", "HSE06 levels in VASP, 4 runs (98 to 103 atoms): 94 to 191 s each on 16 vCPUs (Intel Xeon).", "r²SCAN optical spectrum in VASP, 4 runs (98 to 103 atoms): 366 to 801 s each on 16 vCPUs (AMD EPYC, Intel Xeon)."]}